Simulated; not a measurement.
{"formula": "Ba2NiCuIn6", "space_group": "R-3m", "property": "optical response and colour of a metal", "method": {"name": "r²SCAN", "program": "dft", "known_error": "In our tests on 21 metals, its reflectance near 633 nm missed the measured one by 4 percentage points in the median, but by 19 to 28 in copper, TiN and AuAl₂, and in an earlier test by 38 in VN."}, "notes": ["The spectrum is that of independent particles, without local fields or spin–orbit coupling. The free electrons' damping isn't calculated, but taken as 0.1 eV. The transitions between bands are smeared by 0.1 eV, and their lifetimes, which would smooth peaks and dips, are left out.", "A reflectance is a flat surface's at normal incidence, and the colour is that of its mirror reflection in daylight. They and ε are means over polarisations. The film is free-standing and has that mean ε, and the sunlight is AM1.5G. The sphere is far smaller than the wavelength, and a value for a range is a mean over photon energy.", "The lowest plasmon is taken as the first energy at which ε₁ rises through zero with an ε₂ under 2, or under 5 if that zero is sharp. The strongest peak of energy loss can lie far higher. Over 8 eV ε₁ often grazes zero, so the plasmon can be many eV wide, and another zero could have counted. Its energy hasn't been tested against measurement."], "values": {"unscreened_plasma_energy_of_free_electrons_eV": 2.99, "least_unscreened_plasma_energy_over_polarisations_eV": 2.82, "polarisation_of_plasmon_and_onset": "along c", "lowest_plasmon_eV": 10.5, "interband_onset_eV": null, "reflectance_percent": {"450 nm": 60, "550 nm": 64, "633 nm": 70, "650 nm": 70}, "permittivity_at_633_nm": {"ε1": -15, "ε2": 24}, "interband_ε2": {"0.5 eV": 58, "0.75 eV": 46, "1 eV": 42, "1.25 eV": 46, "1.5 eV": 47, "2 eV": 22, "3 eV": 11, "5 eV": 4.4}, "plasmonic_quality_−ε1/ε2_at_633_nm": 0.63, "colour_CIELAB": {"L*": 85, "a*": 2, "b*": 4, "C*": 5}, "sunlight_absorbed_by_an_opaque_piece_percent": 34, "daylight_through_a_10_nm_film_percent": 22, "width_of_hyperbolic_range_eV": 0.0, "absorption_of_a_small_sphere_in_water_um2_per_um3": {"400 to 700 nm": 16, "700 to 1350 nm": 3.3}, "mean_interband_ε2_from_800_to_2500_nm": 46}, "structure": {"cell": {"a": 7.02, "c": 18.876}, "sites": [["Ba", "6c", 0, 0, 0.2083], ["Ni", "3a", 0, 0, 0], ["Cu", "3b", 0, 0, 0.5], ["In", "18h", 0.1437, 0.8563, 0.6095]], "relaxed_in": "r²SCAN", "starting_structure": "a calculated one from the Alexandria database"}, "ground_state": {"method": "r²SCAN", "program": "dft", "energy_above_hull_meV_per_atom": 122, "magnetic_order": "none"}, "notes_on_the_results": {"notes": ["The free electrons' plasma energy is 2.99 eV (2.8 across c and 3.3 along c). The plasmon is given for light polarised along c, where the crystal conducts best. That polarisation's ε₁ first rises through zero at 1.07 eV, but with an ε₂ of 34 that is too damped to count as a plasmon. The lowest zero that is sharp, or has little loss, is the plasmon at 10.50 eV.", "For light polarised along c, the ε₂ of the transitions between bands is already over 1 at 0.3 eV, the lowest energy that is looked at, so no onset is given. A clear window, in which it stays under 1 just above the plasmon, is looked for only where the plasmon lies under 5 eV.", "At 633 nm, depending on the polarisation, it reflects 71% across c and 68% along c, a contrast of 4 points by the unrounded values.", "The absorption of a small sphere of it in water has no strong, clear peak between 0.5 and 5 eV, but rises to 121 μm² per μm³ by 5 eV. The sphere's plasmon needs ε₁ near −3.5 and a small ε₂.", "From 0.36 eV to 1.07 eV, ε₁ is negative for one polarisation and positive for another, and that is the widest of several such stretches. But to count as hyperbolic it has to be larger in size than ε₂ in both, and no such range is 0.05 eV wide. Within that stretch it comes nearest at 0.76 eV, where ε is 26 + 48i across c and −22 + 49i along c."]}, "run_times": {"this_property": ["r²SCAN single point with independent-particle optics (10 atoms, 6×6×6 k-mesh, 158 bands, k·p interpolation between the k-points): 69 s on 4 vCPUs (Intel Xeon)."]}}